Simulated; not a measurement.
{"formula": "Ta2O5", "space_group": "C2/c", "property": "point defect", "of": {"defect": "interstitial Li"}, "method": {"name": "r²SCAN supercell at one k-point, searched from several starting structures in PBEsol, corrected for its size, and set against HSE06's band edges", "program": "VASP 6.6.1, with our DFT code for the band edges and the permittivity, and pydefect 0.10.1 for the correction", "known_error": "This sort of defect wasn't checked systematically, but donors' levels deeper than 0.1 eV were 0.4 eV from measured ones on average, and anion vacancies' 0.6 eV; formation energies were 0.5 eV off for Schottky and Frenkel pairs, nearly all in halides, and a like calculation of neutral oxygen vacancies was 0.8 eV off."}, "notes": ["Charges from +1 to −1 were calculated, in a supercell of 70 atoms whose images lie 9.7 Å apart. There, at one mean-value k-point, away from Γ, VASP relaxed 17 defect structures with PBEsol, and then, with r²SCAN, the best at each charge that the defect held. A relaxation stops, often at its first step in the second functional, once it is predicted to gain under 4 meV more in the first or 8 meV in the second, and that gain is counted. One that runs out of steps may have up to 50 meV left. The size correction (after Kumagai and Oba) uses a static permittivity of 20 to 47 by axis.", "Only its likeliest places were calculated, so a lower one may have been missed. Only the nearest neighbours are listed, so longer bonds may be left out. In such a compound of Ta, HSE06's gap may be too wide as well as too narrow, and the levels' depths err with it. The edges' error also passes into the formation energies of charged states, and of those with a shallow or localised carrier.", "The remaining notes are on the crystal's structure and ground state.", "In a wide-gap oxide of Ti, V, Nb, Ta, Mo or W, the gap in r²SCAN is typically 0 to 15% below the measured edge of absorption, by our tests."], "caution": "Some of these results are doubtful; see the notes after them.", "values": {"host_band_gap_eV": 4.69, "stable_charges": [1, 0], "transition_levels": [{"charges": "+1/0", "above_valence_band_eV": 4.66, "below_conduction_band_eV": 0.03, "kind": "shallow donor"}], "formation_energy_with_fermi_level_at_valence_band_top_eV": {"+1": -3.7, "0": 0.96}, "formation_energy_with_fermi_level_in_mid_gap_eV": -1.35, "growth_for_these_energies": {"favours_the_defect": "most", "chemical_potentials_from_elements_at_0_K_eV": {"Li": -1.95}, "in_equilibrium_with": ["solid LiTa₄O₈ (structure by analogy)", "solid LiTa₃O₈ from the Materials Project"]}}, "structure": {"cell": {"a": 12.82, "b": 4.867, "c": 5.534, "beta": 103.83}, "sites": [["Ta", "8f", 0.1403, 0.2463, 0.2653], ["O", "4e", 0, 0.1032, 0.25], ["O", "8f", 0.1103, 0.4452, 0.975], ["O", "8f", 0.2049, 0.0707, 0.6276]], "relaxed_in": "r²SCAN", "starting_structure": "a calculated one from the Open Quantum Materials Database"}, "ground_state": {"method": "r²SCAN", "program": "our DFT code", "energy_above_hull_meV_per_atom": 0, "magnetic_order": "none"}, "notes_on_the_results": {"notes": ["Aligned by the mean electrostatic potential, HSE06's valence-band top lies 0.72 eV below r²SCAN's, and its conduction-band bottom 0.33 eV above r²SCAN's, whose gap is 3.64 eV with the supercell's settings. These values leave out spin–orbit coupling, which narrows the ground state's gap by 0.04 eV. Unless it is said below, a deep level stays put while those edges move, so its depth changes by that edge's shift.", "With r²SCAN, VASP also ran the states that are stable or nearly so in a larger supercell, of 168 atoms whose images lie 12.8 Å apart, but at a charge of 0, a carrier that was held in the first cell didn't stay localised there. So they all keep the first cell's energies, of which that state's is less sure than usual.", "The level (+1/0) is shallow: no deeper state of its electron was found by a search that began in PBEsol, and a hydrogen-like model with a calculated band mass of 2 free-electron masses binds it by roughly 0.03 eV.", "At a charge of +1, it has 5 O at 1.91 to 2.27 Å.", "From its element at 0 K, whatever else that would form, it costs 1.95 eV less.", "O₂ is taken as no richer than at 1000 K and 1 bar, and all else is at 0 K. With the Fermi level less than 3.70 eV above the valence-band top its energy is below zero, so it would form until it had pushed the Fermi level back."]}, "run_times": {"this_property": ["Our DFT code, r²SCAN single point (14 atoms, 60 k-points): 4 s on 4 vCPUs (AMD EPYC).", "Our DFT code, HSE06 single point with band energies (14 atoms, 36 k-points, bands at 7 k-points): 61 s on 16 vCPUs (AMD EPYC).", "Our DFT code, r²SCAN single point with band energies (14 atoms, 120 k-points, bands at 4 k-points): 8 s on 4 vCPUs (AMD EPYC).", "Our DFT code, r²SCAN DFPT Γ-point phonons, permittivity and Born charges with their ground state (14 atoms, 60 k-points, 60-point k-mesh for the density and further k-points of its own for the field's response): 23 s on 16 vCPUs (AMD EPYC).", "pydefect, finite-size charge corrections, 24 runs: 1 to 5 s each on 4 vCPUs, summing to 54 s.", "Its runs, timed or not, include those on the perfect crystal, and any on an element, but not those behind its hull of competing phases."]}}